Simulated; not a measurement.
{"formula": "BaCoOS", "space_group": "Cmcm", "property": "core-level binding energy in X-ray photoemission", "of": {"line": "Ba 3d5/2"}, "method": {"name": "HSE06 without the valence electrons' spin–orbit coupling, with a core electron taken out of one atom in a supercell of 32 atoms, and the valence electrons relaxed (ΔSCF)", "program": "dft", "known_error": "In our tests without moments, this calculation in HSE06 put 15 measured lines of elements past Ti too low by 0.4 to 2.8 eV, and in our runs it put the 3d lines of Ba and Cs about 5 eV below estimates that add r²SCAN's shift to the metal's measured line, so only differences between one element's crystals should be set against measurements."}, "notes": ["The spins were started in the crystal's antiferromagnetic order.", "Counted from the valence band's top, an energy tells as much of that top as of the atom's charge, and a spectrum that is counted from the Fermi level would lie higher.", "The energies are the calculation's own, with no measured line to set their scale. In the supercell, the DFT code's search for a lower state of the electrons was off. Satellites, vibrations and surfaces are left out.", "The remaining notes are on the crystal's structure and ground state.", "r²SCAN can choose the wrong magnetic order, or give one to a crystal that really has none.", "r²SCAN puts the magnetic metals Cr, Fe and Co too low in energy beside many of their compounds, so this crystal's energy above the hull may be too high."], "caution": "The crystal's structure or ground state is in some doubt; see the notes after the results.", "values": {"binding_energy_from_the_valence_band_top_eV": 774.53, "counted_from": "the valence band's top"}, "structure": {"cell": {"a": 3.961, "b": 12.708, "c": 6.089}, "sites": [["Ba", "4c", 0, 0.386, 0.25], ["Co", "4c", 0, 0.0939, 0.25], ["O", "4a", 0, 0, 0], ["S", "4c", 0, 0.6874, 0.25]], "relaxed_in": "r²SCAN", "starting_structure": "a calculated one from the Materials Project"}, "ground_state": {"method": "r²SCAN", "program": "dft", "energy_above_hull_meV_per_atom": 15, "magnetic_order": "antiferromagnetic"}, "notes_on_the_results": {"notes": ["The same calculation in plain r²SCAN gives 778.42 eV. Part of that difference is the core's own, and alike in all of the element's crystals.", "The hole leaves the supercell charged. The DFT code adds 0.38 eV for its periodic images, with the electrons' permittivity of 6.1 to 7.0 that it gives in PBEsol+U.", "The remaining notes are on the crystal's structure and ground state.", "Without a U, the gap in r²SCAN of a compound with moments on an open d shell can be several times too narrow."]}, "run_times": {"this_property": ["HSE06 single point (16 atoms, 36 k-points, spin-polarised): 37 s on 16 vCPUs (Intel Xeon).", "PBEsol+U DFPT permittivity and Born charges with their ground state (16 atoms, 60 k-points, further k-points of its own for the field's response, spin-polarised): 60 s on 16 vCPUs (Intel Xeon).", "pydefect, image-charge correction: 2 s on 4 vCPUs (AMD EPYC).", "HSE06 ΔSCF core-level binding energy from a ground state and a core-hole run (32 atoms, 18 k-points, spin-polarised): 11 min on 32 vCPUs (AMD EPYC).", "r²SCAN single point (16 atoms, 36 k-points, spin-polarised): 10 s on 4 vCPUs (AMD EPYC).", "r²SCAN ΔSCF core-level binding energy from a ground state and a core-hole run (32 atoms, 18 k-points, spin-polarised): 1.7 min on 16 vCPUs (AMD EPYC).", "Together these used 6.7 vCPU-hours."]}}